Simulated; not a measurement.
{"formula": "NH4In(HPO3)2", "space_group": "P6_3mc", "property": "electronic permittivity and Born charges", "method": {"name": "HSE06 perturbation theory, with the ions held, on the structure from r²SCAN+rVV10", "program": "dft", "known_error": "In our tests of HSE06 on 19 crystals without moments, the electronic permittivity was typically 2% from the measured one, and at worst 35% too low, but no tested crystal was molecular or hydrogen-bonded."}, "notes": ["The indices and the reflectance, at normal incidence, hold well below the gap and above the vibrations, and the polarisability is by Clausius and Mossotti's relation. A single permittivity is a mean over directions, and the single index and the reflectance follow from the mean electronic permittivity. The principal indices are listed lowest first, and the birefringence is their spread.", "Tensors have x along a and y in the plane of a and b, and a Born tensor is that of the atom at its site's listed position, with a row for each direction of the field. An element's sites are numbered in the structure's order.", "The remaining notes are on the crystal's structure and ground state.", "The gap in r²SCAN+rVV10 is typically 20 to 30% too narrow, by our tests."], "caution": "Some of these results are doubtful; see the notes after them.", "values": {"electronic_permittivity": 2.51, "refractive_index": 1.58, "principal_refractive_indices": [1.539, 1.606, 1.606], "birefringence": 0.067, "reflectance_below_the_gap": 0.051, "electronic_polarisability_Å3_per_formula_unit": 13.4, "electronic_permittivity_tensor": [[2.58, 0, 0], [0, 2.58, 0], [0, 0, 2.37]], "born_charges_e": [{"site": "N", "mean": -0.57, "tensor": [[-0.56, 0, 0], [0, -0.56, 0], [0, 0, -0.6]]}, {"site": "H1", "mean": -0.18, "tensor": [[-0.19, 0, 0], [0, -0.19, 0], [0, 0, -0.16]]}, {"site": "H2", "mean": -0.24, "tensor": [[-0.23, 0, 0], [0, -0.23, 0], [0, 0, -0.27]]}, {"site": "H3", "mean": 0.49, "tensor": [[0.39, 0, 0], [0, 0.39, 0], [0, 0, 0.7]]}, {"site": "H4", "mean": 0.47, "tensor": [[0.52, -0.03, 0.12], [-0.03, 0.49, -0.07], [0.14, -0.08, 0.41]]}, {"site": "In", "mean": 3.48, "tensor": [[3.78, 0, 0], [0, 3.78, 0], [0, 0, 2.88]]}, {"site": "P1", "mean": 2.82, "tensor": [[3.5, 0, 0], [0, 3.5, 0], [0, 0, 1.46]]}, {"site": "P2", "mean": 3.04, "tensor": [[3.56, 0, 0], [0, 3.56, 0], [0, 0, 2.0]]}, {"site": "O1", "mean": -1.69, "tensor": [[-2.32, 0.61, 0.15], [0.61, -1.61, -0.08], [0.04, -0.02, -1.15]]}, {"site": "O2", "mean": -1.73, "tensor": [[-2.37, 0.72, 0.55], [0.72, -1.54, -0.32], [0.47, -0.27, -1.27]]}]}, "structure": {"cell": {"a": 5.456, "c": 13.004}, "sites": [["N", "2b", "1/3", "2/3", 0], ["H", "2a", 0, 0, 0.2439], ["H", "2b", "1/3", "2/3", 0.4384], ["H", "2b", "1/3", "2/3", 0.9214], ["H", "6c", 0.4354, 0.5646, 0.0266], ["In", "2b", "1/3", "2/3", 0.7013], ["P", "2a", 0, 0, 0.1364], ["P", "2b", "1/3", "2/3", 0.3307], ["O", "6c", 0.1542, 0.8458, 0.5996], ["O", "6c", 0.4886, 0.5114, 0.2998]], "relaxed_in": "r²SCAN+rVV10", "starting_structure": "a measured one from the Crystallography Open Database"}, "ground_state": {"method": "r²SCAN+rVV10", "program": "dft", "energy_above_hull_meV_per_atom": 12, "magnetic_order": "none"}, "notes_on_the_results": {"notes": ["The structure's stability wasn't tested in HSE06. In r²SCAN+rVV10 a vibration at Γ is imaginary, at 339i cm⁻¹."]}, "run_times": {"this_property": ["HSE06 single point (32 atoms, 18 k-points): 19 s on 16 vCPUs (AMD EPYC).", "HSE06 DFPT permittivity and Born charges with their ground state (32 atoms, 18 k-points, further k-points of its own for the field's response): 50 s on 32 vCPUs (Intel Xeon).", "Together these used 32 vCPU-minutes."]}}